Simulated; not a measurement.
{"formula": "Mo2Mn3Si", "space_group": "R-3m", "property": "electric field gradients and quadrupole couplings", "method": {"name": "r²SCAN", "program": "dft", "known_error": "In our tests on 74 crystals, none a known magnet or with a U, 83 quadrupole couplings lay typically 10% from the measured ones, but small ones can be far off, and in four salts with nearly degenerate d orbitals Fe's Mössbauer splittings were mostly 1.6 to 3 times too large."}, "notes": ["The gradients are for atoms at rest. Vzz is the tensor's principal value of largest size. A coupling is the size of eQVzz/h, for the isotope's tabulated quadrupole moment Q (Stone, IAEA, INDC(NDS)-0833, 2021).", "The remaining notes are on the crystal's structure and ground state.", "r²SCAN can give a metal moments that are too large, or that the real one lacks, and can choose the wrong order."], "caution": "Some of these results are doubtful; see the notes after them.", "structure": {"cell": {"a": 4.802, "c": 11.868}, "sites": [["Mo", "6c", 0, 0, 0.3755], ["Mn", "9d", 0.5, 0, 0.5], ["Si", "3a", 0, 0, 0]], "relaxed_in": "r²SCAN", "starting_structure": "a calculated one from the Alexandria database"}, "values": {"sites": {"Mo": {"Vzz_1e21_V_per_m2": -3.38, "asymmetry": 0.43, "isotope": "95Mo", "quadrupole_coupling_size_MHz": 1.8, "highest_NQR_line_MHz": 0.522}, "Mn": {"Vzz_1e21_V_per_m2": -2.6, "asymmetry": 0.77, "Vzz_axis": "at right angles to c", "isotope": "55Mn", "quadrupole_coupling_size_MHz": 20.8, "highest_NQR_line_MHz": 5.71}, "Si": {"Vzz_1e21_V_per_m2": -3.23, "asymmetry": 0.01}}}, "ground_state": {"method": "r²SCAN", "program": "dft", "energy_above_hull_meV_per_atom": 60, "magnetic_order": "antiferromagnetic"}, "notes_on_the_results": {"notes": ["By Löwdin's projections, Mn's d orbitals hold 5.76 electrons, and dxy + dx²−y² − (dxz + dyz)/2 − dz² is −0.07, with z along the axis of Vzz. These counts move charge from anions to cations, so they compare only between sites with like neighbours, and to about 0.03 electron. A positive imbalance makes Vzz more positive, but uneven p orbitals, which aren't counted, often outweigh it.", "At Mo and Si, a coarser mesh of k-points may change the gradient by up to a quarter, or by 0.04 × 10²¹ V/m² where it is small.", "The gradients are those of the magnetic state, whose order, uneven filling of the orbitals or slight distortion can give a site a gradient or an asymmetry that the structure's symmetry forbids. Where it makes a site's atoms differ, the largest is given. Vzz runs from −2.60 to −2.26 at Mn. An NQR line leaves out the hyperfine field of that order, which would split it.", "The remaining notes are on the crystal's structure and ground state.", "Another structure of this formula, one built by analogy with a form of Mo₂Ni₃Si, in space group P6_3/mmc, lies 6 meV per atom below the crystal.", "In its magnetic order, a distortion strains the crystal by up to 0.5% and shifts atoms by up to 0.06 Å, which is averaged out in the structure that is given."]}, "run_times": {"this_property": ["r²SCAN single point with electric field gradients, 2 runs (12 atoms, spin-polarised): 49 s (576 k-points) and 93 s (1,183 k-points) on 16 vCPUs (AMD EPYC).", "r²SCAN single point (12 atoms, 784 k-points, spin-polarised): 84 s on 16 vCPUs (AMD EPYC).", "Together these used 60 vCPU-minutes."]}}